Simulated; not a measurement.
{"formula": "ZnMnAl4Se8", "space_group": "P-4", "property": "surface energy and band edges", "of": {"face": "(0 0 1)", "terminations": ["half a plane of Al, with 2 Se at 1.27 Å and MnAl at 2.73 Å beneath it as cut", "half a plane of Al, with 2 Se at 1.26 Å and ZnAl at 2.68 Å beneath it as cut"]}, "method": {"name": "r²SCAN+rVV10 on a slab, with HSE06 for the band edges that are marked so", "program": "dft", "known_error": "Magnets with a gap are untested, and on ten faces of other crystals ionisation energies were on average 0.8 eV too low in r²SCAN and 0.4 eV off in HSE06, and up to 1.7 and 1.1 too low."}, "notes": ["The slab was started in the crystal's magnetic order, and no other was tried at the face.", "The band edges are the crystal's own, and leave out the face's states in the gap, which either side may hold.", "The moments are sizes, for each element's outermost atoms, however deep those lie. Each is within a sphere whose radius is about 0.4 of its atom's shortest bond, so a change in that bond at the face changes the value by that alone.", "The cut leaves half of one plane on each side, and a face that ends in a whole plane can have very different values.", "The cut breaks 6.4 Al–Se (2.40 Å) bonds per nm², for the two new faces together.", "The slab's two sides differ, so its energy and stress are their means, and any pair of numbers is in the order of the terminations.", "The slab's atoms weren't shaken in DFT, so any distortion that orders the orbitals at the face may have been missed. In our tests with a U on six faces whose ions have a choice of orbitals, shaking lowered two surface energies, by 12 and 23%.", "The slab is bare and stoichiometric. A learned potential (PET-OMat) chose its cut and starting positions, from which r²SCAN+rVV10 relaxed it, with its middle held. A reconstruction may have been missed.", "The remaining notes are on the crystal's structure and ground state.", "Without a U, the gap in r²SCAN+rVV10 of a compound with moments on an open d shell can be several times too narrow.", "r²SCAN+rVV10 can choose the wrong magnetic order, or give one to a crystal that really has none."], "caution": "Some of these results are doubtful; see the notes after them.", "structure": {"cell": {"a": 5.595, "c": 10.819}, "sites": [["Zn", "1a", 0, 0, 0], ["Mn", "1d", 0.5, 0.5, 0.5], ["Al", "1b", 0, 0, 0.5], ["Al", "1c", 0.5, 0.5, 0], ["Al", "2g", 0, 0.5, 0.2479], ["Se", "4h", 0.2334, 0.2468, 0.6348], ["Se", "4h", 0.2481, 0.7372, 0.8689]], "relaxed_in": "r²SCAN+rVV10", "starting_structure": "a calculated one, made by putting other elements into a structure from the Materials Project or the Crystallography Open Database and relaxing it with the learned potential PET-OMat", "slab": {"atoms": 112, "thickness_A": 21.6, "surface_cell": {"a": 11.19, "b": 11.19, "gamma": 90.0}}}, "values": {"mean_surface_energy_J_per_m2": 0.89, "ionisation_energy_eV": [7.29, 7.23], "electron_affinity_eV": [4.67, 4.61], "ionisation_energy_hse06_eV": [7.74, 7.65], "electron_affinity_hse06_eV": [4.42, 4.33], "filled_surface_states_above_valence_top_eV": 1.62, "empty_surface_states_below_conduction_bottom_eV": 0.3, "mean_tensile_surface_stress_averaged_over_directions_N_per_m": -0.3, "outer_atoms_move_out_from_slab_middle_A": [{"Al": -2.56}, {"Al": -2.52}], "moment_within_spheres_of_topmost_atoms_μB": [{"Mn": 4.17}, {"Mn": 4.27}], "their_moment_within_spheres_in_the_crystal_μB": [{"Mn": 4.27}, {"Mn": 4.27}]}, "ground_state": {"method": "r²SCAN+rVV10", "program": "dft", "energy_above_hull_meV_per_atom": 1, "magnetic_order": "antiferromagnetic"}, "notes_on_the_results": {"notes": ["Relaxing forms new Al–Se bonds of 2.47 Å in place of severed ones.", "It moves Al atoms by up to 2.6 Å, so the values are of a face that has rearranged, and may no longer end as it was cut.", "The slab has a gap of at most 0.8 eV. That may be because its faces have states of their own or charge passes between them, but also because its d or f electrons have filled other orbitals than in the crystal, so all its values are doubtful."]}, "run_times": {"this_property": ["The learned potential PET-OMat, first guess at the structure, which DFT may not use (28 atoms): 8 s on 4 vCPUs (Intel Xeon).", "The learned potential PET-OMat, screening and relaxations of candidate slabs, 5 runs: from 70 s (at most 96 atoms, 1 face) to 6.1 min (at most 167 atoms, 5 faces) on 16 vCPUs, summing to 14 min.", "r²SCAN+rVV10 single point, 24 runs (spin-polarised): from 15 s (28 atoms, 20 k-points) to 31 min (84 atoms, 50 k-points, cell with vacuum) on 16 vCPUs (AMD EPYC), summing to 96 min.", "r²SCAN+rVV10 single point (140 atoms, 25 k-points, spin-polarised, cell with vacuum): 19 min on 32 vCPUs (Intel Xeon).", "r²SCAN+rVV10 relaxation in a fixed cell, 6 runs (4 k-points, spin-polarised, cell with vacuum): from 66 s (56 atoms, 5 steps) to 8.6 min (140 atoms, 10 steps) on 16 vCPUs (AMD EPYC), summing to 21 min.", "r²SCAN+rVV10 single point with band energies, 4 runs (spin-polarised): from 12 s (28 atoms, 12 k-points, bands at 1 k-point) to 12 min (140 atoms, 4 k-points, bands at 14 k-points, cell with vacuum) on 16 vCPUs (AMD EPYC), summing to 26 min.", "HSE06 single point with band energies (28 atoms, 12 k-points, bands at 4 k-points, spin-polarised): 91 s on 32 vCPUs (AMD EPYC).", "HSE06 single point, 3 runs (spin-polarised, cell with vacuum): from 3.5 min (84 atoms, 1 k-point) to 6.9 min (56 atoms, 4 k-points) on 16 vCPUs (AMD EPYC), summing to 14 min.", "Together these used 57 vCPU-hours.", "These runs were for 6 cuts of its faces together."]}}